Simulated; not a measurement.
{"material": "amorphous SiO₂/largely crystalline HfO₂ with an oxide layer of 50% Mg and 50% Nb", "family": "dipole layers between amorphous silica and largely crystalline hafnia", "design": {"dopant": "Nb", "codopant": "Mg", "share": 50}, "added_cations_1e14_per_cm2": {"Mg": 3.63, "Nb": 3.63}, "method": "Learned potentials made this structure. NEP89 quenched the two films, and PET-MAD relaxed them, and then, with every mass set to 25 u, melted the middle of the stack at 5000 K, held it at 3200 K for 4.5 ps, cooled it to 1400 K in 9 ps and then to 100 K, and relaxed it. r²SCAN at 500 eV (PAW, Γ point, dipole correction) then relaxed it for up to 12 steps, towards 0.12 eV/Å. Atoms tagged 0 stayed where the potentials put them, and those tagged 2 moved as one body. The undoped stacks' and crystalline oxides' values were calculated beforehand in the DFT code, with the same PAW files. A threshold shift is the vacuum step of a blank, which is the same stack with a layer of HfO₂, less this stack's.", "check_against_measurements": "This method missed its check: for six elements, differences between mean shifts were 0.32 V off, where 0.25 was allowed and predicting no change gives 0.44. That supports a large change's direction, and not its size. The other quantities are unchecked. No measured shift was compared for Nb.", "limits": "There is no silicon channel, gate metal or fixed charge, and the layer was put at the interface by hand. The potentials have no explicit long-range electrostatics. PET-MAD's energies favour large dipoles more than r²SCAN's do, so it probably exaggerates differences between layers. The slab's free faces can set its gap. The melt's height is fixed by an assumed volume for each oxide, which the added thickness mostly repeats.", "note": "This is one small glass. Its step scatters from glass to glass by 0.6 to 1.2 V, depending on the layer, so only the mean of many is a prediction. A state's shares are as the DFT code divides it among the atoms, and another division would give other shares.", "zero_of_the_shifts": "The blank only adds HfO₂ to HfO₂, which should shift nothing, yet its vacuum step lies 0.26 ± 0.05 V from that of the stack with no layer, for an unknown cause. So the zero of these shifts is unsure by about that much, and those from the blank were mostly more negative than the measured ones. This layer's mean shift is negative from the blank and positive from the stack with no layer, so the calculation doesn't show which way it moves a threshold.", "threshold_shift_of_all_cells_V": {"mean": -0.062, "standard_error": 0.082, "cells": 128, "mean_from_the_stack_with_no_layer": 0.203}, "r2SCAN": {"vacuum_step_hafnia_less_silica_eV": 0.509, "slab_gap_eV": 1.776, "highest_filled_state_shares": {"Si": 0.0, "O": 0.95, "Hf": 0.05, "Nb": 0.0, "Mg": 0.0}, "lowest_empty_state_shares": {"Si": 0.04, "O": 0.33, "Hf": 0.0, "Nb": 0.63, "Mg": 0.0}, "threshold_shift_V": -2.361, "largest_force_left_eV_per_angstrom": 0.095, "dopants": {"Mg": {"effective_coordination_number": 4.52, "oxygen_bond_angstrom": 2.019, "share_of_its_oxygens_on_Si": 0.41, "share_of_its_oxygens_on_Hf": 0.65}, "Nb": {"effective_coordination_number": 4.59, "oxygen_bond_angstrom": 1.922, "share_of_its_oxygens_on_Si": 0.37, "share_of_its_oxygens_on_Hf": 0.42}}, "Si_O_Si_bridges": 41, "oxygens_on_one_Si": 14, "O_O_bonds": 0}, "structure_from_the_learned_potentials": {"cell_angstrom": [10.5, 10.5, 29.0], "elements": "Si Si Si O O O O O Si O O O O O O O O O Si O Si O O O Si O O O O O Si O Si O O Si Si O Si Si Si O O O Si O O O Si O O Si O Si Si O O O O O O O O Si O O O Si Si O Si Si Hf O O Hf Hf O Hf O O O O O O Hf O Hf O Hf Hf O O Hf Hf O O O O Hf O O Hf O O O O Hf Hf Hf O Hf O O O O O Hf O O O O O Hf O Hf Hf O Hf O O O Hf O Hf O O O O O Hf O O O Nb O O Nb O O Nb O O Mg O O Mg O Mg O Mg O O Nb O O", "tags": "1010001100100101101101001010101101011000111101100110110100011001010110001221222122211212222212121222111211211122111121211121212211112222212111211111111111111111111111", "positions_angstrom": [[4.723, 8.765, 11.153], [5.356, 6.507, 5.994], [4.849, 0.802, 9.614], [4.18, 5.397, 5.833], [1.628, 4.806, 5.761], [1.114, 8.47, 7.928], [4.579, 1.919, 10.766], [9.0, 4.871, 14.534], [8.049, 5.33, 6.206], [6.78, 2.412, 8.659], [6.403, 1.314, 12.652], [6.089, 2.103, 6.142], [2.906, 4.525, 8.057], [0.662, 10.139, 13.047], [0.042, 10.028, 6.129], [7.333, 3.06, 11.104], [3.379, 5.732, 12.983], [6.75, 5.894, 5.401], [2.99, 5.576, 9.321], [5.877, 8.968, 12.276], [1.043, 8.726, 6.336], [5.435, 7.888, 9.962], [2.514, 9.02, 5.777], [9.442, 9.755, 8.462], [0.156, 2.014, 9.547], [4.476, 9.098, 7.68], [3.422, 8.102, 11.854], [7.927, 3.803, 6.714], [9.049, 0.065, 11.596], [8.487, 1.21, 6.911], [1.05, 4.452, 11.095], [0.789, 1.152, 10.738], [0.017, 8.71, 9.086], [0.032, 4.905, 12.268], [3.513, 2.834, 6.12], [0.216, 10.368, 11.544], [7.906, 3.317, 9.626], [0.571, 7.324, 5.675], [4.574, 1.642, 6.493], [4.758, 7.742, 8.514], [10.271, 4.202, 13.77], [9.0, 2.033, 9.699], [4.102, 10.008, 10.258], [4.03, 0.872, 13.295], [0.358, 5.767, 6.114], [0.544, 3.524, 9.849], [0.572, 9.152, 10.528], [5.62, 6.753, 7.577], [9.351, 6.058, 8.64], [1.624, 5.716, 10.222], [8.635, 4.744, 9.437], [4.083, 9.208, 6.099], [4.089, 5.062, 10.454], [1.157, 4.089, 16.384], [9.804, 0.37, 7.333], [9.674, 7.356, 9.484], [4.896, 7.964, 5.375], [0.142, 5.61, 7.735], [4.504, 1.344, 8.098], [6.462, 0.331, 9.94], [2.304, 3.683, 11.775], [0.369, 1.413, 8.038], [4.37, 0.25, 5.676], [3.684, 4.522, 11.965], [9.456, 5.36, 5.379], [3.368, 9.515, 16.078], [3.315, 7.041, 8.68], [3.18, 7.34, 13.283], [4.86, 1.917, 12.386], [8.207, 6.273, 7.526], [3.06, 4.377, 6.434], [7.349, 2.369, 7.123], [4.611, 5.275, 19.527], [9.903, 5.254, 23.569], [6.406, 8.061, 23.624], [8.104, 10.363, 19.506], [1.156, 9.212, 23.193], [9.905, 0.004, 23.57], [8.154, 3.961, 23.198], [4.716, 3.502, 12.714], [1.155, 7.742, 21.803], [1.153, 5.218, 21.611], [2.904, 5.254, 23.565], [2.991, 3.916, 19.615], [0.561, 3.404, 19.024], [2.905, 1.378, 22.095], [9.583, 1.286, 19.905], [8.157, 9.211, 23.198], [6.402, 2.811, 23.625], [6.404, 1.375, 22.1], [1.154, 3.962, 23.193], [8.152, 2.49, 21.811], [2.899, 1.025, 20.033], [2.906, 6.628, 22.095], [6.556, 7.663, 18.467], [4.663, 10.467, 21.612], [4.874, 6.602, 17.855], [2.906, 8.064, 23.62], [4.66, 5.218, 21.613], [4.655, 3.962, 23.195], [1.385, 8.406, 17.912], [3.188, 9.126, 19.339], [1.329, 10.002, 19.476], [8.155, 7.741, 21.809], [10.225, 6.509, 19.711], [9.699, 10.377, 15.347], [8.154, 5.215, 21.615], [10.176, 8.788, 14.316], [7.878, 5.21, 16.148], [9.718, 2.281, 18.126], [4.657, 7.742, 21.807], [9.902, 1.376, 22.098], [5.386, 1.762, 15.702], [8.154, 6.461, 17.696], [2.622, 3.659, 16.864], [6.685, 6.788, 15.292], [8.154, 10.466, 21.615], [9.875, 7.676, 18.061], [6.404, 5.252, 23.572], [7.911, 1.082, 17.702], [1.082, 0.954, 18.122], [0.736, 5.422, 17.29], [1.153, 10.467, 21.611], [2.658, 2.346, 18.448], [9.908, 8.063, 23.621], [6.271, 2.668, 17.373], [4.658, 9.212, 23.196], [1.152, 2.491, 21.804], [1.253, 5.219, 19.486], [6.074, 4.367, 16.157], [6.271, 6.422, 19.997], [1.053, 4.695, 14.82], [6.406, 6.626, 22.099], [4.655, 2.492, 21.805], [9.904, 6.627, 22.096], [6.405, 0.002, 23.574], [2.906, 0.004, 23.563], [4.515, 7.613, 14.2], [2.903, 2.814, 23.619], [8.154, 8.949, 17.815], [4.823, 10.445, 19.468], [5.548, 3.748, 18.77], [9.905, 2.814, 23.622], [5.153, 9.097, 17.809], [3.359, 8.228, 17.48], [6.415, 9.71, 15.147], [10.255, 2.638, 13.553], [3.966, 0.672, 15.243], [8.221, 3.572, 17.402], [1.704, 7.636, 13.924], [6.482, 8.28, 14.068], [2.378, 1.444, 15.368], [0.145, 2.81, 16.355], [7.98, 10.214, 16.291], [3.034, 6.783, 16.313], [10.169, 7.634, 15.936], [4.844, 5.982, 15.862], [4.411, 1.373, 17.979], [0.419, 1.398, 14.846], [6.506, 9.109, 19.875], [1.278, 6.587, 15.588], [9.951, 9.206, 19.485], [2.87, 6.423, 19.881], [7.553, 1.106, 11.229], [6.447, 1.147, 19.943], [8.363, 8.325, 13.647]]}, "structure_after_r2SCAN": {"cell_angstrom": [10.5, 10.5, 29.0], "elements": "Si Si Si O O O O O Si O O O O O O O O O Si O Si O O O Si O O O O O Si O Si O O Si Si O Si Si Si O O O Si O O O Si O O Si O Si Si O O O O O O O O Si O O O Si Si O Si Si Hf O O Hf Hf O Hf O O O O O O Hf O Hf O Hf Hf O O Hf Hf O O O O Hf O O Hf O O O O Hf Hf Hf O Hf O O O O O Hf O O O O O Hf O Hf Hf O Hf O O O Hf O Hf O O O O O Hf O O O Nb O O Nb O O Nb O O Mg O O Mg O Mg O Mg O O Nb O O", "tags": "1010001100100101101101001010101101011000111101100110110100011001010110001221222122211212222212121222111211211122111121211121212211112222212111211111111111111111111111", "positions_angstrom": [[4.588, 8.815, 11.055], [5.356, 6.507, 5.994], [4.848, 0.856, 9.637], [4.18, 5.397, 5.833], [1.628, 4.806, 5.761], [1.114, 8.47, 7.928], [4.544, 1.944, 10.796], [8.725, 4.832, 14.167], [8.049, 5.33, 6.206], [6.78, 2.412, 8.659], [6.37, 1.376, 12.701], [6.089, 2.103, 6.142], [2.906, 4.525, 8.057], [0.675, 10.261, 12.988], [0.042, 10.028, 6.129], [7.277, 3.098, 11.084], [3.316, 5.762, 12.966], [6.75, 5.894, 5.401], [2.982, 5.583, 9.315], [5.695, 9.109, 12.169], [1.043, 8.726, 6.336], [5.418, 7.925, 9.947], [2.514, 9.02, 5.777], [9.442, 9.755, 8.462], [0.157, 2.056, 9.511], [4.476, 9.098, 7.68], [3.282, 8.067, 11.637], [7.927, 3.803, 6.714], [9.06, 0.076, 11.551], [8.487, 1.21, 6.911], [0.986, 4.483, 10.966], [0.822, 1.213, 10.687], [0.017, 8.71, 9.086], [-0.199, 4.887, 11.97], [3.513, 2.834, 6.12], [0.227, 10.446, 11.484], [7.897, 3.329, 9.628], [0.571, 7.324, 5.675], [4.574, 1.642, 6.493], [4.758, 7.742, 8.514], [9.99, 4.149, 13.438], [9.015, 2.086, 9.717], [4.025, 10.056, 10.148], [3.943, 0.852, 13.272], [0.358, 5.767, 6.114], [0.607, 3.561, 9.675], [0.576, 9.194, 10.507], [5.62, 6.753, 7.577], [9.351, 6.058, 8.64], [1.595, 5.766, 10.162], [8.627, 4.752, 9.422], [4.083, 9.208, 6.099], [4.041, 5.048, 10.461], [0.88, 4.096, 16.001], [9.804, 0.37, 7.333], [9.674, 7.359, 9.478], [4.896, 7.964, 5.375], [0.142, 5.61, 7.735], [4.504, 1.344, 8.098], [6.451, 0.413, 10.01], [2.185, 3.74, 11.758], [0.369, 1.413, 8.038], [4.37, 0.25, 5.676], [3.596, 4.522, 11.971], [9.456, 5.36, 5.379], [2.979, 9.455, 15.824], [3.315, 7.041, 8.68], [2.989, 7.391, 13.101], [4.785, 1.911, 12.441], [8.207, 6.273, 7.526], [3.06, 4.377, 6.434], [7.349, 2.369, 7.123], [4.309, 5.245, 19.087], [9.625, 5.31, 23.122], [6.128, 8.117, 23.178], [7.825, 10.386, 19.089], [0.879, 9.268, 22.747], [9.627, 0.06, 23.123], [7.876, 4.018, 22.751], [4.609, 3.508, 12.735], [0.877, 7.798, 21.356], [0.875, 5.274, 21.164], [2.626, 5.31, 23.118], [2.643, 3.966, 19.328], [0.349, 3.422, 18.563], [2.627, 1.435, 21.648], [9.341, 1.313, 19.494], [7.879, 9.267, 22.751], [6.124, 2.868, 23.178], [6.126, 1.431, 21.653], [0.876, 4.018, 22.746], [7.874, 2.547, 21.365], [2.667, 1.089, 19.593], [2.628, 6.684, 21.648], [6.276, 7.658, 18.066], [4.385, 10.524, 21.165], [4.628, 6.54, 17.426], [2.628, 8.12, 23.173], [4.382, 5.275, 21.166], [4.377, 4.018, 22.748], [1.076, 8.38, 17.592], [2.873, 9.142, 19.013], [1.039, 10.043, 19.069], [7.878, 7.797, 21.362], [9.928, 6.531, 19.328], [9.492, 10.425, 15.044], [7.876, 5.271, 21.168], [9.96, 8.839, 14.04], [7.648, 5.208, 15.81], [9.51, 2.26, 17.714], [4.379, 7.799, 21.36], [9.625, 1.432, 21.651], [5.377, 1.723, 15.431], [7.887, 6.481, 17.328], [2.364, 3.763, 16.498], [6.428, 6.735, 14.965], [7.876, 10.522, 21.168], [9.578, 7.709, 17.711], [6.126, 5.308, 23.125], [7.737, 1.107, 17.319], [0.833, 0.99, 17.707], [0.379, 5.422, 16.864], [0.875, 10.524, 21.164], [2.401, 2.426, 18.068], [9.63, 8.12, 23.174], [6.114, 2.661, 17.026], [4.38, 9.268, 22.749], [0.875, 2.547, 21.357], [0.972, 5.252, 19.064], [5.872, 4.357, 15.829], [5.982, 6.392, 19.555], [0.789, 4.662, 14.425], [6.128, 6.682, 21.652], [4.377, 2.549, 21.359], [9.626, 6.683, 21.65], [6.127, 0.058, 23.127], [2.628, 0.061, 23.117], [4.272, 7.778, 14.023], [2.625, 2.87, 23.172], [7.866, 8.973, 17.43], [4.52, 10.414, 19.047], [4.914, 3.574, 18.245], [9.627, 2.87, 23.176], [4.816, 9.022, 17.456], [3.043, 8.12, 17.194], [6.15, 9.683, 15.019], [9.943, 2.582, 13.176], [3.765, 0.657, 15.298], [8.003, 3.612, 17.084], [1.458, 7.63, 13.596], [6.255, 8.31, 13.887], [2.216, 1.486, 15.126], [-0.094, 2.799, 15.927], [7.766, 10.27, 15.927], [2.712, 6.724, 15.976], [9.904, 7.656, 15.59], [4.558, 5.908, 15.489], [3.921, 1.126, 17.373], [0.299, 1.363, 14.461], [6.223, 9.132, 19.466], [0.972, 6.563, 15.215], [9.662, 9.245, 19.103], [2.613, 6.473, 19.3], [7.549, 1.172, 11.32], [6.126, 1.199, 19.398], [8.132, 8.402, 13.424]]}, "run_times": ["melt and quench of 2 cells with the learned potential PET-MAD, 64 runs (166 atoms): 3,460 to 5,289 s each on 4 vCPUs (AMD EPYC).", "r²SCAN relaxation, 128 runs (166 atoms): 103 to 1,461 s each on 16 vCPUs (AMD EPYC, Intel Xeon).", "HSE06 single point, 4 runs (166 atoms): 423 to 511 s each on 16 vCPUs (AMD EPYC)."]}